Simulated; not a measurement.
{"formula": "MgPdTeO6", "space_group": "P-31c", "property": "Seebeck coefficient against doping and temperature", "of": {"carriers": "electrons"}, "method": {"name": "Boltzmann equation at a constant relaxation time, on HSE06's bands with spin–orbit coupling, as our own script fitted them to its levels and r²SCAN's", "program": "The DFT code and BoltzTraP2 26.3.1", "known_error": "In our only tests with gaps over 1 eV in r²SCAN, on three oxides and TiCoSb, whose gaps reach 2.2 eV, it fell short of all 14 measured coefficients, typically by a third. Our checks add no k-points between the lines that a note describes, so a value can occasionally be off by several times what they show, above all where many bands cross near an edge, as in a supercell."}, "notes": ["Each mass is that of one parabolic band with as many electrons and the same conductivity or Seebeck coefficient.", "The values without an axis are for grains of all orientations side by side.", "While one sign of carrier conducts, the coefficient depends on how the relaxation time changes with energy, and not on its length. The second set of values has scattering in proportion to the density of states, which in doped crystals missed measurements by more, nearly always falling short, and sometimes had the wrong sign.", "Doping only moves the Fermi level in the static crystal's bands, which is crude at 10²¹ per cm³. Phonon drag and polarons are left out, and whether the crystal can be so doped or so heated isn't calculated.", "The remaining notes are on the crystal's structure and ground state.", "In our tests on compounds of Rh, Ir, Pd, Pt or Au with oxygen or a halogen, the gap in r²SCAN was typically 30 to 50% narrower than HSE06's, which may itself be too wide."], "caution": "Some of these results are doubtful; see the notes after them.", "values": {"net_doping_per_cm3": [1e+18, 1e+19, 1e+20, 1e+21], "seebeck_coefficient_microvolt_per_K": {"300 K": [-729, -530, -334, -147], "600 K": [-805, -607, -408, -214], "900 K": [-844, -645, -447, -250]}, "seebeck_coefficient_with_scattering_by_density_of_states_microvolt_per_K": {"300 K": [-668, -470, -274, -96], "600 K": [-766, -568, -371, -181], "900 K": [-822, -624, -426, -232]}, "seebeck_coefficient_by_axis_microvolt_per_K": {"a": {"300 K": [-730, -532, -335, -150], "600 K": [-810, -611, -413, -219], "900 K": [-849, -650, -452, -255]}, "c": {"300 K": [-723, -524, -327, -135], "600 K": [-786, -587, -389, -191], "900 K": [-821, -623, -424, -226]}}, "conductivity_over_relaxation_time_1e18_per_ohm_m_s": {"300 K": [0.011, 0.11, 1.0, 8.9], "600 K": [0.0066, 0.066, 0.65, 6.0], "900 K": [0.0049, 0.049, 0.48, 4.5]}, "conductivity_over_relaxation_time_by_axis_1e18_per_ohm_m_s": {"a": {"300 K": [0.013, 0.12, 1.2, 10], "600 K": [0.0079, 0.079, 0.79, 7.2], "900 K": [0.006, 0.06, 0.59, 5.6]}, "c": {"300 K": [0.0071, 0.07, 0.69, 5.8], "600 K": [0.0039, 0.039, 0.39, 3.4], "900 K": [0.0026, 0.026, 0.26, 2.4]}}, "fermi_level_above_the_conduction_band_bottom_eV": {"300 K": [-0.16, -0.1, -0.04, 0.03], "600 K": [-0.38, -0.27, -0.15, -0.02], "900 K": [-0.63, -0.45, -0.27, -0.08]}, "conductivity_mass_in_electron_masses": {"300 K": [2.6, 2.6, 2.7, 3.2], "600 K": [4.3, 4.3, 4.3, 4.7], "900 K": [5.8, 5.8, 5.8, 6.2]}, "seebeck_mass_in_electron_masses": {"300 K": [6.2, 6.2, 6.2, 5.9], "600 K": [5.6, 5.6, 5.6, 5.4], "900 K": [5.0, 5.0, 5.0, 4.9]}, "highest_power_factor_over_relaxation_time_1e10_W_per_m_K2_s": {"300 K": 20, "600 K": 27, "900 K": 28}, "doping_at_that_power_factor_per_cm3": {"300 K": 7e+20, "600 K": 1e+21, "900 K": 1e+21}, "seebeck_coefficient_at_that_power_factor_microvolt_per_K": {"300 K": -177, "600 K": -214, "900 K": -250}, "gap_of_these_bands_eV": 3.45}, "structure": {"cell": {"a": 5.081, "c": 9.034}, "sites": [["Mg", "2b", 0, 0, 0], ["Pd", "2c", "1/3", "2/3", 0.25], ["Te", "2d", "2/3", "1/3", 0.25], ["O", "12i", 0.0089, 0.3551, 0.6326]], "relaxed_in": "r²SCAN", "starting_structure": "a calculated one from the Alexandria database"}, "ground_state": {"method": "r²SCAN", "program": "dft", "energy_above_hull_meV_per_atom": 0, "magnetic_order": "none"}, "notes_on_the_results": {"notes": ["The bands are r²SCAN's, corrected by a fit to HSE06's own levels at 38 k-points. Near the edges the fit misses a point that is left out of it by about 4 meV, on average.", "The bands have a gap of 3.45 eV, against a gap of 2.09 eV in r²SCAN with spin–orbit coupling.", "Within 0.3 eV of their bottom, the conduction bands have minima at a point near k = (0.23, 0.21, 0.42) (6 valleys), at a point near k = (0.23, 0.21, 0) (6 valleys, 0.14 eV higher) and at M (3 valleys, 0.24 eV higher). Here k is in the reciprocal axes of the conventional cell. Valleys with a barrier of under 15 meV between them count as one. Where two bands cross, the interpolation can make the crossing look like a valley.", "The sums count the calculated bands' states within 1.2 eV of the band edges, with BoltzTraP2's limit on the Fermi function's argument (fd._FD_XMAX) set to 60. For the second set, our script finds the mean squared velocity at each energy in bins of 0.005 meV, on up to eight randomly shifted k-meshes.", "BoltzTraP2 interpolated the bands from 351 k-points that symmetry leaves distinct, and misses further points near the edges by about 1 meV. The crystal's lattice planes lie up to 9.0 Å apart, so each k-point near a band edge was put on a line of 16 across the zone, at right angles to those planes. As a check, the sums were repeated with lines of half as many, and with a Fourier series that is smoother from one line to the next, each time with other random shifts. That changes the given tables of Seebeck coefficients and conductivities by 1% or less, with a coefficient's size taken as at least 86 μV/K and at most 500.", "The highest power factor is sought among the dopings of 10¹⁷ to 10²¹ per cm³ that give the coefficient the carriers' own sign, and leave the Fermi level within 0.5 eV of the gap. At 600 and 900 K it is still rising at one of those limits."]}, "run_times": {"this_property": ["r²SCAN+SOC single point with band energies, 5 runs (18 atoms, 48 k-points): from 7 s (bands at 6 k-points) to 29 s (bands at 76 k-points) on 16 vCPUs (AMD EPYC), summing to 89 s.", "Gaussian-process model of a hybrid's correction to the bands, 3 runs: 2 s each on 4 vCPUs (AMD EPYC), summing to 6 s.", "HSE06+SOC single point with band energies, 4 runs (18 atoms, 32 k-points, light settings): from 90 s to 1.7 min (both of those: bands at 9 k-points) on 32 vCPUs (AMD EPYC), summing to 6.5 min.", "r²SCAN+SOC single point with band energies, 3 runs (18 atoms, 48 k-points, bands at 67 k-points): 22 to 46 s each on 16 vCPUs (Intel Xeon), summing to 91 s.", "BoltzTraP2, band interpolation and Boltzmann transport, 3 runs (18 atoms, 14 bands): from 18 s (179 irreducible k-points) to 26 s (351 irreducible k-points) on 4 vCPUs (AMD EPYC), summing to 63 s.", "BoltzTraP2, band interpolation and search for valleys (18 atoms, 14 bands, 156 irreducible k-points): 2 s on 4 vCPUs (AMD EPYC).", "Together these used 4.3 vCPU-hours."]}}